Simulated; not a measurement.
{"formula": "MgRuRhGe", "space_group": "F-43m", "property": "Mössbauer parameters", "of": {"nucleus": "99Ru"}, "method": {"name": "r²SCAN", "program": "dft", "known_error": "In our tests its isomer shifts missed 11 measured ones by 0.06 mm/s on average, of a range of 1.9."}, "notes": ["The parameters are for atoms at rest. Velocities are for the γ ray of 89.4 keV.", "The isomer shift is against Ru metal, from the density at the nucleus by a straight line that is fitted to the measured shifts of 11 sites. Four of those are complex ions, which we calculated in salts of our own choice."], "values": {"sites": {"Ru": {"isomer_shift_mm_per_s": -0.65, "quadrupole_coupling_mm_per_s": 0}}}, "structure": {"cell": {"a": 6.039}, "sites": [["Mg", "4a", 0, 0, 0], ["Ru", "4c", 0.25, 0.25, 0.25], ["Rh", "4d", 0.75, 0.75, 0.75], ["Ge", "4b", 0.5, 0.5, 0.5]], "relaxed_in": "r²SCAN", "starting_structure": "a calculated one from the Alexandria database"}, "ground_state": {"method": "r²SCAN", "program": "dft", "energy_above_hull_meV_per_atom": 16, "magnetic_order": "none"}, "notes_on_the_results": {"notes": ["By Löwdin's projections, Ru's d orbitals hold 7.80 electrons. These counts move charge from anions to cations, so they compare only between sites with like neighbours, and to about 0.03 electron."]}, "run_times": {"this_property": ["r²SCAN single point with electric field gradients, 2 runs (4 atoms): 16 s (19×19×19 k-mesh) and 33 s (26×26×26 k-mesh) on 4 vCPUs (AMD EPYC).", "r²SCAN single point (4 atoms, 16×16×16 k-mesh): 17 s on 4 vCPUs (AMD EPYC).", "Together these used 4.4 vCPU-minutes."]}}